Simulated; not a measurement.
{"formula": "Pd2AgGa8", "space_group": "C2/m", "property": "relaxed structure and formation energy", "method": {"name": "r²SCAN", "program": "dft", "known_error": "On alloys and other crystals with few anions or none in our tests, it missed measured formation enthalpies by 0.05 eV per atom and volumes by 1.5% on average. Its competing phases and elements may have used any of our builds. Put on one zero, their energies agreed within 0.13 meV per atom in nine of ten, but about one magnetic run in fifty ended in another state."}, "notes": ["A learned potential took the relaxation's first steps, and DFT finished it. No distortion of lower symmetry was looked for, except any that an order of spins or orbitals brings, so the crystal may be unstable against one.", "The hull is built from a list of measured and predicted phases of these elements, in the same method. Most of those were relaxed by a learned potential and then loosely by DFT, which in a few left the potential's cell as it was.", "In our tests the cohesive energies of 22 transition metals missed by 0.4 eV per atom on average, and a compound carries its elements' errors in proportion.", "The states at the Fermi level are averaged over about 0.1 eV.", "A label such as Ga1 counts that element's sites, in the structure's order.", "The formation energy is relative to fcc Pd (ferromagnetic in r²SCAN, unlike the real metal; the moments lower that metal by about 10 meV per Pd atom), fcc Ag and α-Ga.", "Our list of phases has no other structure of this formula, so none was compared."], "values": {"formation_energy_eV_per_atom": -0.152, "energy_above_hull_meV_per_atom": 103, "cohesive_energy_eV_per_atom": 3.22, "band_gap_eV": 0.0, "states_at_fermi_level_per_eV_per_atom": 0.28, "unenhanced_sommerfeld_coefficient_mJ_per_K2_per_mol_of_atoms": 0.65, "density_g_per_cm3": 7.44, "volume_Å3_per_atom": 17.83, "magnetic_order": "none", "dimensions_of_bonding": 3, "is_polar": false, "nearest_neighbours_Å": {"Pd–Ga": 2.51, "Ag–Ga": 2.6}, "neighbours": {"Pd": "7 Ga at 2.51 to 2.65 Å and 1 Ag at 2.79 Å", "Ag": "6 Ga (2 at 2.60 and 4 at 2.87 Å) and 2 Pd at 2.79 Å", "Ga1": "2 Pd at 2.51 and 2.52 Å, 1 Ag at 2.60 Å and 5 Ga (1 at 2.65, 2 at 2.87 and 2 at 3.10 Å)", "Ga2": "1 Pd at 2.55 Å and 8 Ga at 2.60 to 3.04 Å", "Ga3": "2 Pd at 2.57 and 2.65 Å, 7 Ga at 2.72 to 3.10 Å and 1 Ag at 2.87 Å"}, "shortest_distances_of_other_pairs_Å": {"Pd–Pd": 3.59}, "lowest_mixture_of_other_formulas": [{"formula": "Pd3Ga7", "space_group": "Im-3m", "share_of_atoms": 0.606, "formation_energy_eV_per_atom": -0.418, "structure_is_from": "the Materials Project"}, {"formula": "Ga", "share_of_atoms": 0.273}, {"formula": "Ag3Ga", "space_group": "R3", "share_of_atoms": 0.121, "formation_energy_eV_per_atom": -0.014, "structure_is_by_analogy": true}], "energy_above_that_mixture_meV_per_atom": 103}, "structure": {"cell": {"a": 11.652, "b": 7.092, "c": 4.953, "beta": 106.6}, "sites": [["Pd", "4i", 0.2322, 0, 0.9478], ["Ag", "2a", 0, 0, 0], ["Ga", "4i", 0.1931, 0, 0.4226], ["Ga", "4i", 0.4151, 0, 0.7635], ["Ga", "8j", 0.1013, 0.2825, 0.7209]], "relaxed_in": "r²SCAN", "before_relaxation": {"source": "a calculated one from the Alexandria database", "space_group": "C2/m", "cell": {"a": 11.924, "b": 7.005, "c": 5.087, "beta": 107.4}, "sites": [["Pd", "4i", 0.2324, 0, 0.9442], ["Ag", "2a", 0, 0, 0], ["Ga", "4i", 0.1934, 0, 0.4163], ["Ga", "4i", 0.4139, 0, 0.7637], ["Ga", "8j", 0.1, 0.2828, 0.7195]]}}, "notes_on_the_results": {"notes": ["No lower state came from starting with parallel or opposed spins."]}, "run_times": {"relaxation_and_ground_state": ["The learned potential PET-MAD, first guess at the structure, which DFT may not use (11 atoms): 16 s on 4 vCPUs (AMD EPYC).", "r²SCAN single point, 5 runs (11 atoms): from 16 s (175 k-points, light settings) to 33 s (192 k-points, light settings) on 4 vCPUs (Intel Xeon), summing to 2.0 min.", "r²SCAN single point, 8 runs: from 12 s (11 atoms, 480 k-points) to 38 s (22 atoms, 98 k-points, spin-polarised, light settings) on 16 vCPUs (Intel Xeon), summing to 3.1 min.", "r²SCAN relaxation, 2 runs (11 atoms, 6 steps): 21 s (216 k-points) and 43 s (480 k-points) on 16 vCPUs (Intel Xeon).", "r²SCAN single point with band energies (11 atoms, 252 k-points, bands at 326 k-points): 16 s on 16 vCPUs (Intel Xeon).", "Together these used 81 vCPU-minutes."]}}